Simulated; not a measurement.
{"title": "2 Bi (top layer) → Bi₂(g) + a dimer vacancy, at the two atoms of one dimer (bare Bi and bare Bi) on Si(001)-2×1, strained by +3.0% in its plane", "sort": "desorption of a group V dimer", "process": "epitaxy on Si from the vapour, or its doping, pretreatment or contamination", "equation": "2 Bi (top layer) → Bi₂(g) + a dimer vacancy", "surface": "Si(001)-2×1, strained by +3.0% in its plane: rows of dimers, eight to a cell. It is clean. The site is the two atoms of one dimer (Bi and Bi), which are bare.", "series": [{"series": "desorption of a group V dimer, as the strain changes (reaction: 2 Bi (top layer) → Bi₂(g) + a dimer vacancy; crystal: Si; face: (001)-2×1; cover of the other sites: none; at the two atoms of one dimer (bare Bi and bare Bi))", "what_changes": "the strain", "here": "strained by +3.0% in its plane"}, {"series": "desorption of a group V dimer, as the top layers change (reaction: 2 Bi (top layer) → Bi₂(g) + a dimer vacancy; crystal: Si; face: (001)-2×1; cover of the other sites: none; strain: strained by +3.0% in its plane; at the two atoms of one dimer (bare Bi and bare Bi))", "what_changes": "the top layers", "here": "the crystal's own"}, {"series": "desorption of a group V dimer, as the reaction changes (crystal: Si; face: (001)-2×1; cover of the other sites: none; site: the two atoms of one dimer; strain: strained by +3.0% in its plane)", "what_changes": "the reaction", "here": "2 Bi (top layer) → Bi₂(g) + a dimer vacancy, at the two atoms of one dimer (bare Bi and bare Bi)"}], "method": {"slab": "The slab has 7 atomic layers, and was built, before its strain, at the bulk's r²SCAN+rVV10 lattice constants. Its lowest two layers are held, as is the underside's ending of H. The top's reconstruction and cover were chosen, and weren't tested against others. For this record DFT relaxed all but the 64 held atoms of the slab's 144 (Bi₂Si₁₁₀H₃₂), in a periodic cell of 15.84 by 15.84 Å at 90° (2.51 nm²) that is 22.5 Å high.", "dft": "Plane-wave PAW DFT in our DFT code, with a cutoff of 510 eV (around which the plane waves fade out), the single k-point (0.25, 0.25), Gaussian smearing of 0.02 eV and a dipole correction. Each gas is one molecule in a box, at the same cutoff. Structures were converged on r²SCAN+rVV10's own forces, to 0.03 eV/Å unless a doubt says otherwise, by our optimiser, in which a learned potential only chooses the next point. Each energy is then a single point with a search for lower electronic states, magnetic ones included. The values in HSE06-D3(BJ), rev-vdW-DF2 and RPBE are such single points on r²SCAN+rVV10's structures, and not those methods' own minima or saddles. RPBE has no dispersion term, so can put a state that dispersion binds, as it does a large adsorbed molecule, far too high.", "search": "Paths were searched with the potential PET-MAD (PET-MAD-S 1.6, learned from r²SCAN without spin), with D3(BJ) added. From 1 choice of reacting atoms it relaxed 240 poses with the bonds half made, tried to climb from 5 of them to saddles, and drove the bonds from 30 other starts, and found 15 paths, repeats included. One of the lowest paths was then tried in DFT. A path, or another reaction altogether, may exist.", "zero_point_terms": "They are harmonic, from the vibrations of 16 atoms at and around the reacting bonds, with all the others held. Each is for r²SCAN+rVV10's own states, and needn't suit a method whose value is between others."}, "known_errors": ["This sort of step hasn't been checked against measurements. Where 17 of our saddles' energies from the gas were set against experiments, mostly for small molecules on silicon and metals, r²SCAN+rVV10 was off by 0.38 eV on average (70% of their mean size), and too low in 16. On the same structures the error was 0.30 eV (55%) in rev-vdW-DF2, 0.28 eV (51%) in RPBE.", "In 94 random steps of this kind, a second search with two to four times the tries found a path more than 0.1 eV lower, or one with no barrier, in 6, where barriers averaged 1.0 eV. Six slower ones hadn't ended, and neither search can find a mechanism that wasn't among its routes.", "On our structures, mostly of non-metals, VASP's single points repeated 133 of r²SCAN+rVV10's barriers to 0.008 eV on average (1% of their mean size), and 159 reaction energies to 0.012 eV (1%). A finer k-mesh moved such values by under 0.01 eV on average (under 1%), and by 0.17 eV at most.", "Energies are electronic ones, extrapolated to no smearing, with no zero-point, thermal or entropy terms and no spin–orbit coupling. They hold for this slab and coverage, and the slab's size wasn't varied for this case."], "doubts": ["Some of these results are doubtful; see the notes after them."], "reacting_bonds": {"where_the_product's_search_began": "the two atoms leave together", "bonds_to_break": ["Bi11–Si23", "Bi11–Si27", "Bi12–Si28", "Bi12–Si24"]}, "outcome": "No path for this step was found, so the barrier is unknown. One search ended thus: “What was to leave only moved into another bond.” The product is the lowest that a separate search with the potential found, relaxed by DFT.", "values": [{"quantity": "barrier", "definition": "No path was found.", "eV": null}, {"quantity": "reaction energy", "definition": "The energy of the products apart less that of the surface before the step. It's negative where the step releases energy. The surface after is the lowest of 3 relaxed forms.", "eV": {"r²SCAN+rVV10": 5.96, "HSE06-D3(BJ)": 6.5, "rev-vdW-DF2": 5.47, "RPBE": 4.71}, "agreement": "The slab's 3 methods with dispersion agree on the sign, and span 1.03 eV, or 17% of r²SCAN+rVV10's value. RPBE, without dispersion, has the same sign as r²SCAN+rVV10.", "zero_point_term_to_add_eV": {"r²SCAN+rVV10": -0.07}}], "notes": ["HSE06-D3(BJ)'s values are less sure, since the program warned of the surface before the step (dispersion reference change).", "In rev-vdW-DF2 the atoms' moments differ much from r²SCAN+rVV10's in the surface after the step and the leaving gas.", "In RPBE the atoms' moments differ much from r²SCAN+rVV10's in the surface after the step and the leaving gas."], "states": {"about": "All of these are r²SCAN+rVV10's, unless a key names another method. An atom's number is its place in the cell, and a bonded neighbour is any atom within about 1.3 times the sum of the covalent radii, which at a saddle can be a mere contact. Energies count from the surface before the step, with any arriving gas far away. Bader's charges are left out where their basins were doubtful, and on a slab with covalent bonds between like atoms, where their signs can mislead. Löwdin's are on another scale, and are too positive by the electrons that their orbitals miss, as their mean shows. Atoms' moments are Hirshfeld's. A slab's gap and edges are those of the whole thin slab at its k-points, surface states and underside included, so they aren't the material's own. Those points omit Γ, so they can overstate even the slab's gap, and serve only to compare states. Where a molecule has no bound empty level, its LUMO is a state of its box. The dipole is the whole cell's, and is positive where its positive end is on top.", "in_order": [{"state": "the surface before the step", "is": "a minimum", "energy_eV": 0.0, "lengths_Å": {"Bi11–Si23": 2.72, "Bi11–Si27": 2.72, "Bi12–Si28": 2.71, "Bi12–Si24": 2.71}, "bonded_neighbours_Å": {"Bi11": "Si27 2.72, Si23 2.72, Bi12 3.07", "Bi12": "Si24 2.71, Si28 2.71, Bi11 3.07", "Si23": "Si7 2.35, Si39 2.38, Si38 2.42, Bi11 2.72", "Si24": "Si39 2.36, Si8 2.38, Si40 2.42, Bi12 2.71", "Si27": "Si15 2.35, Si43 2.38, Si42 2.42, Bi11 2.72", "Si28": "Si43 2.36, Si16 2.38, Si44 2.42, Bi12 2.71"}, "loewdin_charges_e": {"Bi11": 0.16, "Bi12": 0.14, "Si23": -0.02, "Si24": 0.03, "Si27": -0.02, "Si28": 0.03, "mean of all atoms": 0.04}, "gap_eV": {"r²SCAN+rVV10": 0.33, "HSE06-D3(BJ)": 0.68}, "band_edges_from_the_vacuum_eV": {"r²SCAN+rVV10": {"highest_filled": -5.09, "lowest_empty": -4.76}, "HSE06-D3(BJ)": {"highest_filled": -5.24, "lowest_empty": -4.56}}, "dipole_e_Å": -0.15}, {"state": "the surface after the step", "is": "a minimum", "bonded_neighbours_Å": {"Si23": "Si7 2.27, Si39 2.40, Si38 2.40", "Si24": "Si8 2.26, Si40 2.39, Si39 2.39", "Si27": "Si15 2.28, Si42 2.41, Si43 2.42", "Si28": "Si16 2.26, Si43 2.37, Si44 2.38"}, "loewdin_charges_e": {"Si23": -0.04, "Si24": -0.07, "Si27": -0.07, "Si28": -0.02, "mean of all atoms": 0.04}, "moments_muB": {"cell": 0.0, "Si28": -0.25, "Si16": 0.19, "Si23": -0.17, "Si24": 0.16}, "gap_eV": {"r²SCAN+rVV10": 0.23, "HSE06-D3(BJ)": 0.53}, "band_edges_from_the_vacuum_eV": {"r²SCAN+rVV10": {"highest_filled": -4.98, "lowest_empty": -4.75}, "HSE06-D3(BJ)": {"highest_filled": -5.07, "lowest_empty": -4.54}}, "dipole_e_Å": -0.15}, {"state": "the leaving gas", "is": "a molecule of Bi₂", "bonded_neighbours_Å": {"Bi11": "Bi12 2.66", "Bi12": "Bi11 2.66"}, "loewdin_charges_e": {"Bi11": 0.04, "Bi12": 0.04, "mean of all atoms": 0.04}, "moments_muB": {"molecule": 0.0, "Bi11": 0.87, "Bi12": -0.87}, "homo_lumo_gap_eV": {"r²SCAN+rVV10": 2.53, "HSE06-D3(BJ)": 2.71}}]}, "structures": {"about": "Positions in Å of the reacting groups and the atoms that hold them, with the vacuum along +z. The slab is periodic in its plane, so two bonded atoms may be printed a cell apart. The minima and saddles are r²SCAN+rVV10's.", "the surface before the step": "Si7 8.95 3.89 14.30; Si8 11.17 3.93 14.91; Bi11 8.44 7.92 15.39; Bi12 11.50 7.92 15.33; Si15 8.95 11.95 14.30; Si16 11.17 11.90 14.91; Si23 8.03 5.93 13.59; Si24 11.76 5.84 13.61; Si27 8.03 9.91 13.59; Si28 11.76 10.00 13.61; Si38 5.93 5.92 12.40; Si39 9.92 5.97 12.14; Si40 13.86 5.93 12.42; Si42 5.93 9.92 12.40; Si43 9.92 9.86 12.14; Si44 13.86 9.91 12.42", "the surface after the step": "Si7 8.78 4.04 14.27; Si8 11.11 4.00 14.29; Si15 8.79 11.75 14.23; Si16 11.11 11.87 14.38; Si23 7.96 6.06 13.63; Si24 11.84 6.04 13.62; Si27 7.96 9.70 13.69; Si28 11.84 9.90 13.55; Si38 5.91 5.92 12.38; Si39 9.90 5.99 12.22; Si40 13.89 5.93 12.38; Si42 5.93 9.92 12.39; Si43 9.87 9.84 12.22; Si44 13.91 9.89 12.37"}, "notes_on_the_results": {"doubts": ["The program warned of the electronic state or energy of the surface after the step (unconfirmed state)."]}, "run_times": ["relaxations with the learned potential PET-MAD and D3(BJ) (144 atoms): 73 s on 8 vCPUs (AMD EPYC).", "r²SCAN+rVV10 relaxation in our DFT code, with the learned potential PET-MAD choosing the steps, 8 runs (142 to 144 atoms): 134 to 543 s each on 16 vCPUs (AMD EPYC, Intel Xeon).", "r²SCAN+rVV10 single point in our DFT code, with a search for lower electronic states, 9 runs (142 to 144 atoms): 169 to 1,607 s each on 16 vCPUs (AMD EPYC, Intel Xeon).", "search for the step's paths with the learned potential PET-MAD and D3(BJ), 2 runs (144 atoms): 2,132 to 4,146 s each on 16 vCPUs (AMD EPYC).", "r²SCAN+rVV10 search for saddles and their ends in our DFT code, with the learned potential PET-MAD choosing the steps, 2 runs (144 atoms): 18,662 to 21,698 s each on 16 vCPUs (AMD EPYC).", "search for the lowest product with the learned potential PET-MAD and D3(BJ) (144 atoms): 202 s on 16 vCPUs (AMD EPYC).", "r²SCAN+rVV10 relaxation of a molecule in our DFT code, with the learned potential PET-MAD choosing the steps, 2 runs (2 atoms): 23 to 53 s each on 8 vCPUs (AMD EPYC).", "r²SCAN+rVV10 single point of a molecule in our DFT code, with a search for lower electronic states, 2 runs (2 atoms): 99 to 210 s each on 8 vCPUs (AMD EPYC).", "rev-vdW-DF2 single point of a molecule in our DFT code, with a search for lower electronic states (2 atoms): 25 s on 8 vCPUs (AMD EPYC).", "RPBE single point of a molecule in our DFT code, with a search for lower electronic states (2 atoms): 14 s on 8 vCPUs (AMD EPYC).", "HSE06-D3(BJ) single point of a molecule in our DFT code, with a search for lower electronic states (2 atoms): 32 s on 8 vCPUs (AMD EPYC).", "rev-vdW-DF2 single point in our DFT code, with a search for lower electronic states, 2 runs (142 to 144 atoms): 107 to 211 s each on 16 vCPUs (AMD EPYC).", "RPBE single point in our DFT code, with a search for lower electronic states, 2 runs (142 to 144 atoms): 118 to 163 s each on 16 vCPUs (AMD EPYC, Intel Xeon).", "HSE06-D3(BJ) single point in our DFT code, with a search for lower electronic states, 2 runs (142 to 144 atoms): 22 to 26 s each on one H200.", "r²SCAN+rVV10 force constants by finite differences in our DFT code, 2 runs (142 to 144 atoms): 1,307 to 5,157 s each on 16 vCPUs (AMD EPYC).", "r²SCAN+rVV10 force constants by finite differences in our DFT code (2 atoms): 105 s on 8 vCPUs (AMD EPYC)."]}